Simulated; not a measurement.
{"formula": "NaCoCl4", "space_group": "P-1", "property": "relaxed structure and formation energy", "method": {"name": "r²SCAN+U (U = 2.3 eV on Co)", "program": "dft", "known_error": "On oxides and halides with a U in our tests, it missed measured formation enthalpies by 0.03 eV per atom and volumes by 1% on average. Its competing phases and elements may have used any of our builds. Put on one zero, their energies agreed within 0.13 meV per atom in nine of ten, but about one magnetic run in fifty ended in another state."}, "notes": ["A learned potential took the relaxation's first steps, and DFT finished it. No distortion of lower symmetry was looked for, except any that an order of spins or orbitals brings, so the crystal may be unstable against one.", "The hull is built from a list of measured and predicted phases of these elements, in the same method. Most of those were relaxed by a learned potential and then loosely by DFT, which in a few left the potential's cell as it was.", "The energies of the metals with a U, and of O₂, F₂ and Cl₂, each have a shift that is fitted to measured formation enthalpies.", "A label such as Cl1 counts that element's sites, in the structure's order.", "The formation energy is relative to bcc Na, Co's fitted energy and Cl₂'s fitted energy.", "Its gap is called direct or indirect in the zone of the magnetic cell, which is twice as large as the crystal's primitive cell and folds its bands.", "In our tests on five chlorides and bromides, the gap in r²SCAN with a U was up to 1.5 eV too narrow.", "r²SCAN+U can choose the wrong magnetic order, or give one to a crystal that really has none.", "With a U, an order of the d orbitals can distort a crystal far more than it really does."], "caution": "Some of these results are doubtful; see the notes after them.", "structure": {"cell": {"a": 6.057, "b": 6.981, "c": 8.061, "alpha": 103.16, "beta": 100.06, "gamma": 113.87}, "sites": [["Na", "2i", 0.1405, 0.3486, 0.1342], ["Co", "2i", 0.1813, 0.9095, 0.3672], ["Cl", "2i", 0.0569, 0.8799, 0.6304], ["Cl", "2i", 0.1601, 0.4295, 0.8169], ["Cl", "2i", 0.2924, 0.0112, 0.1353], ["Cl", "2i", 0.4317, 0.7399, 0.4275]], "relaxed_in": "r²SCAN+U (U = 2.3 eV on Co)", "before_relaxation": {"source": "a calculated one from the Alexandria database", "space_group": "C2/c", "cell": {"a": 7.392, "b": 15.137, "c": 5.883, "beta": 117.92}, "sites": [["Na", "4e", 0, 0.1888, 0.25], ["Co", "4e", 0, 0.4441, 0.25], ["Cl", "8f", 0.1886, 0.45, 0.6808], ["Cl", "8f", 0.2102, 0.3394, 0.2342]]}}, "values": {"formation_energy_eV_per_atom": -1.133, "energy_above_hull_meV_per_atom": 100, "band_gap_eV": 1.21, "gap_is_direct": false, "least_direct_gap_eV": 1.24, "density_g_per_cm3": 2.57, "volume_Å3_per_atom": 24.13, "magnetic_order": "antiferromagnetic", "kind_of_order_is_decided_in_this_method": true, "net_moment_μB_per_formula_unit": 0.0, "dimensions_of_bonding": 3, "is_polar": false, "nearest_neighbours_Å": {"Co–Cl": 2.26, "Na–Cl": 2.75}, "neighbours": {"Na": "6 Cl at 2.75 to 2.86 Å", "Co": "6 Cl at 2.26 to 2.53 Å [CoCl₆ octahedron, uneven bonds, angles 80 to 101°]", "Cl1": "2 Co at 2.40 and 2.44 Å (100° apart) and 1 Na at 2.86 Å", "Cl2": "1 Co at 2.33 Å and 2 Na at 2.75 and 2.85 Å", "Cl3": "1 Co at 2.26 Å and 2 Na at 2.85 and 2.86 Å", "Cl4": "2 Co at 2.32 and 2.53 Å (96° apart) and 1 Na at 2.80 Å"}, "shortest_distances_of_other_pairs_Å": {"Co–Co": 3.61, "Na–Co": 3.8, "Na–Na": 3.97}, "lowest_mixture_of_other_formulas": [{"formula": "CoCl2", "space_group": "R-3m", "share_of_atoms": 0.5, "formation_energy_eV_per_atom": -1.074, "structure_is_from": "the Materials Project"}, {"formula": "NaCl", "space_group": "Fm-3m", "share_of_atoms": 0.333, "formation_energy_eV_per_atom": -2.086, "structure_is_from": "the Materials Project"}, {"formula": "Cl2", "share_of_atoms": 0.167}], "energy_above_that_mixture_meV_per_atom": 100}, "notes_on_the_results": {"notes": ["The crystal's relaxation began in space group C2/c with 12 atoms in the primitive cell, and didn't keep that symmetry.", "Through its 6 Cl, Na shares edges with 2 Na and 3 Co, and corners with 2 Co. Through its 6 Cl, Co shares edges with 3 Na and 2 Co, and corners with 2 Na.", "Another structure of this formula, one built by analogy with a form of NaFeCl₄, in space group P2_12_12_1, lies 23 meV per atom below the crystal. That structure has a formation energy of −1.156 eV per atom and 25.7 Å³ per atom, and is listed with 24 atoms in its primitive cell. On its own mesh of k-points, that structure's gap is 1.4 eV in r²SCAN+U (a full calculation may find another magnetic order, and a gap that differs by about 1 eV).", "Occupations of the d shells' natural orbitals, out of 1 for each spin, with U = 2.3 eV on Co: Co, majority 1.00 × 5 and minority 1.00, 0.51, 0.32, 0.12, 0.11.", "The electrons with a U may settle in several states, and this is the lowest that a search found in this cell. The orbitals with a U have less symmetry than the starting structure, and the atoms were free to follow."]}, "run_times": {"relaxation_and_ground_state": ["The learned potential PET-OMat, first guess at the structure, which DFT may not use (12 atoms): 8 s on 4 vCPUs (Intel Xeon).", "r²SCAN+U single point, 8 runs (12 atoms): from 9 s (48 k-points, light settings) to 33 s (36 k-points, spin-polarised) on 4 vCPUs (Intel Xeon), summing to 2.7 min.", "r²SCAN+U single point, 19 runs: from 4 s (24 atoms, 24 k-points, light settings) to 96 s (24 atoms, 72 k-points, spin-polarised) on 16 vCPUs, summing to 8.2 min.", "r²SCAN+U search for the lowest filling of the orbitals, 3 runs (spin-polarised, light settings): from 2.2 min to 12 min (both of those: 12 atoms, 12 k-points) on 4 vCPUs (Intel Xeon), summing to 18 min.", "r²SCAN+U search for the lowest filling of the orbitals (24 atoms, 6 k-points, spin-polarised, light settings): 27 s on 16 vCPUs (Intel Xeon).", "r²SCAN+U relaxation, 7 runs: from 7 s (12 atoms, 48 k-points, 2 steps) to 1.9 min (24 atoms, 24 k-points, spin-polarised, 14 steps) on 16 vCPUs (Intel Xeon), summing to 3.4 min.", "r²SCAN+U single point, 23 runs (spin-polarised): from 8 s (24 atoms, 12 k-points, light settings) to 78 s (24 atoms, 72 k-points) on 16 vCPUs (Intel Xeon), summing to 11 min.", "r²SCAN+U single point (12 atoms, 40 k-points): 26 s on 4 vCPUs (Intel Xeon).", "r²SCAN+U relaxation, 3 runs (spin-polarised): from 12 s (24 atoms, 24 k-points, 2 steps) to 68 s (24 atoms, 24 k-points, 7 steps) on 16 vCPUs (Intel Xeon), summing to 1.9 min.", "r²SCAN+U relaxation, 2 runs (12 atoms): 29 s (48 k-points, 2 steps) and 58 s (40 k-points, 9 steps) on 4 vCPUs (Intel Xeon).", "r²SCAN+U single point with band energies, 3 runs (24 atoms, 72 k-points, spin-polarised): from 45 s (bands at 60 k-points) to 3.7 min (bands at 95 k-points) on 16 vCPUs (Intel Xeon), summing to 5.6 min.", "Together these used 9.6 vCPU-hours."]}}